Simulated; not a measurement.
{"molecule": "Rh(C5Me5)(CO)2", "what": "The cross section and rate for the ionisation of dicarbonyl(pentamethylcyclopentadienyl)rhodium by electrons, with its polarisability, in the gas", "formula": "C12H15O2Rh", "ligands": {"C5Me5": "pentamethylcyclopentadienyl", "CO": "carbonyl"}, "about": "Each species is calculated as one molecule in vacuum, in its lowest form found. Molecules are chosen to fill series, and some have never been made.", "series": ["The ions of Rh(CO)2X, in the gas", "The ions of Rh(C5Me5)(CO)ₙ, in the gas"], "method": {"structure": "The lowest form found of the neutral, a singlet, from starts that the learned potential OrbMol-v2 proposed. It was relaxed in ωB97X-D3(BJ), in PySCF.", "cross_section": "The binary-encounter-Bethe (BEB) model of Kim and Rudd (Phys. Rev. A 50, 3954), a formula with no fitted constant, on the binding and kinetic energies of Hartree–Fock orbitals from PySCF 2.15.1. Those are in def2-TZVP. The level with the largest share (98%) of the orbital that ωB97X-D3(BJ)'s ion lacks is moved to ωB97M-V's vertical ionisation energy, as is any that lies above that, and the others keep Hartree–Fock's energies, which are often too deep. The rates depend strongly on those levels, so they're rougher than the peak. It's the total over all the ions that a collision gives, but leaves out excitation followed by autoionisation. Orbitals of like energies are listed together. Atoms beyond Ne have that basis uncontracted, and SBKJC core potentials, after Huo and Kim (Chem. Phys. Lett. 319, 576). Ionisation from those cores is left out.", "on_G₀W₀'s_levels": "The same sum, on ωB97X-D3(BJ)'s orbitals in that basis, with their binding energies from PySCF's G₀W₀ (density-fitted, by analytic continuation), and with no level moved. Each estimates a band of the photoelectron spectrum, without spin–orbit coupling, though beyond about 20 eV a real band often breaks up into satellites. Levels that DFT puts deeper than 40 eV only keep DFT's energies, and are marked so. A level's make-up is Löwdin's, in the free atoms' orbitals.", "dipole_and_polarisability": "ωB97M-V without its VV10 term, in PySCF, with all electrons in x2c-TZVPPall and diffuse functions. The polarisability is the electronic part alone, from the dipole in small static fields."}, "checks_against_measurements": ["On 1 measured peak cross section of a transition metal's compound, BEB on Hartree–Fock's levels is off by 0.30 Å² (2.0%), but that is too few to judge. BEB on G₀W₀'s levels is off by 9.7%.", "The rates, and the cross sections away from the peak, aren't checked.", "On 23 measured first photoelectron bands of transition metals' compounds (mostly closed shells), G₀W₀ is off by a mean of 0.25 eV (2.6%) and at most 0.7 eV, which passes the limit of 5% that was set beforehand. Their deeper levels aren't checked.", "On 16 measured polarisabilities (of hydrides, halides, three metallocenes and OsO4), ωB97M-V is off by a mean of 0.31 Å³ (3.6%), which passes the limit of 6% that was set beforehand, as do its trends. It had no case like this one, so this counts as unchecked."], "vertical_ionisation_energy_eV": {"ωB97M-V": 6.79, "PBE0-D3(BJ)": 6.74, "r²SCAN-D4": 6.7, "B2GP-PLYP-D3(BJ)": 6.83}, "Hartree–Fock_orbitals_[binding_eV,kinetic_eV,electrons]": [[7.0, 39.6, 2, "moved to the ionisation energy"], [9.0, 36.7, 2], [10.1, 66.6, 2], [11.1, 69.4, 2], [11.3, 57.8, 2], [11.7, 59.7, 2], [13.1, 39.1, 6], [14.0, 39.2, 2], [14.4, 29.0, 2], [14.5, 38.6, 2], [15.1, 27.4, 8], [15.8, 26.0, 4], [16.1, 30.5, 4], [16.5, 30.0, 2], [16.7, 52.5, 2], [17.1, 52.6, 4], [17.3, 42.0, 4], [17.4, 51.8, 2], [18.3, 46.6, 2], [19.2, 35.1, 4], [21.6, 67.2, 4], [23.2, 40.3, 4], [26.4, 35.7, 6], [28.6, 37.5, 4], [32.4, 37.8, 2], [40.5, 77.3, 4], [64.5, 64.8, 6], [102.0, 43.3, 2], [306.4, 436.0, 24], [561.6, 794.4, 4]], "BEB_cross_section_Å²": {"8 eV": 0.347, "10 eV": 1.06, "12 eV": 2.12, "15 eV": 4.35, "20 eV": 10.7, "30 eV": 21.1, "50 eV": 30.5, "70 eV": 32.9, "100 eV": 32.6, "200 eV": 26.6, "500 eV": 15.9, "1000 eV": 9.76}, "its_peak": {"eV": 80, "Å²": 33.1}, "BEB_rate_coefficient_for_Maxwellian_electrons_m³_per_s": {"kT = 2 eV": {"value": 1.4e-15, "with_the_methods'_highest_and_lowest_ionisation_energies": [1.3e-15, 1.4e-15]}, "kT = 3 eV": {"value": 7.8e-15, "with_the_methods'_highest_and_lowest_ionisation_energies": [7.7e-15, 8e-15]}, "kT = 5 eV": {"value": 4.3e-14, "with_the_methods'_highest_and_lowest_ionisation_energies": [4.3e-14, 4.3e-14]}, "kT = 10 eV": {"value": 2.2e-13, "with_the_methods'_highest_and_lowest_ionisation_energies": [2.2e-13, 2.2e-13]}}, "on_G₀W₀'s_levels": {"G₀W₀_levels_[binding_eV,kinetic_eV,electrons,make-up]": [[6.8, 44.8, 2, "65% C 2p"], [8.0, 65.4, 2, "79% Rh 4d"], [8.8, 40.1, 2, "67% C 2p"], [9.0, 68.9, 2, "82% Rh 4d"], [9.7, 64.9, 2, "65% Rh 4d"], [9.8, 56.3, 2, "51% Rh 4d, 34% C 2p"], [11.9, 35.2, 2, "65% C 2p, 21% H 1s"], [12.0, 38.9, 4, "79% C 2p"], [12.7, 40.5, 2, "83% C 2p"], [13.1, 39.5, 2, "80% C 2p"], [13.5, 29.8, 2, "60% C 2p, 38% H 1s"], [14.1, 28.1, 8, "62% C 2p, 35% H 1s"], [14.7, 26.3, 2, "65% C 2p, 29% H 1s"], [14.8, 32.1, 6, "62% C 2p, 24% H 1s"], [14.8, 40.4, 2, "49% C 2p"], [15.1, 50.4, 4, "58% O 2p, 34% C 2p"], [15.1, 55.4, 4, "46% O 2p, 26% C 2p"], [15.4, 46.0, 2, "45% C 2p, 42% O 2p"], [15.6, 36.0, 2, "61% C 2p"], [15.8, 41.5, 2, "50% C 2p, 21% O 2p"], [17.1, 35.0, 4, "68% C 2p"], [18.2, 68.7, 2, "46% O 2p, 23% C 2s"], [18.4, 61.5, 2, "35% O 2p, 28% C 2s"], [20.3, 41.4, 4, "41% C 2s, 34% C 2p"], [23.1, 36.6, 6, "49% C 2s, 27% H 1s"], [24.5, 38.3, 4, "60% C 2s, 23% C 2p"], [27.2, 38.4, 2, "68% C 2s, 23% C 2p"], [34.0, 78.4, 4, "57% O 2s"], [56.6, 65.3, 4, "98% Rh 4p", "DFT's"], [57.4, 64.8, 2, "97% Rh 4p", "DFT's"], [90.2, 43.9, 2, "95% Rh 4s", "DFT's"], [280.4, 435.4, 24, "99% C 1s", "DFT's"], [524.7, 793.7, 4, "100% O 1s", "DFT's"]], "BEB_cross_section_Å²": {"8 eV": 0.31, "10 eV": 1.41, "12 eV": 3.02, "15 eV": 6.41, "20 eV": 14.7, "30 eV": 26.9, "50 eV": 36.9, "70 eV": 39.2, "100 eV": 38.3, "200 eV": 30.8, "500 eV": 18.3, "1000 eV": 11.1}, "its_peak": {"eV": 76, "Å²": 39.2}, "BEB_rate_coefficient_for_Maxwellian_electrons_m³_per_s": {"kT = 2 eV": 1.8e-15, "kT = 3 eV": 1.1e-14, "kT = 5 eV": 5.8e-14, "kT = 10 eV": 2.8e-13}, "agreement": "Its first level, at 6.81 eV, is within 1% of ωB97M-V's vertical ionisation energy. Its peak is 18% above that on Hartree–Fock's levels, and its rate at kT = 3 eV is 38% above theirs."}, "in_ωB97M-V": {"dipole_moment_D": 3.54, "mean_polarisability_Å³": 26.5}, "atoms_in_ωB97X-D3(BJ)_Å": "Rh 0.000 0.000 0.000; C 1.167 -2.603 -1.846; C 0.593 -2.135 -0.541; C 1.307 -1.763 0.617; C 2.797 -1.758 0.797; C 0.334 -1.432 1.651; C 0.677 -1.081 3.071; C -0.979 -1.699 1.150; C -2.263 -1.646 1.925; C -0.829 -2.034 -0.234; C -1.937 -2.433 -1.167; H 0.549 -2.282 -2.696; H 2.180 -2.208 -2.002; H 1.226 -3.705 -1.874; H 3.143 -2.712 1.231; H 3.316 -1.617 -0.162; H 3.118 -0.952 1.471; H 0.835 -1.995 3.669; H 1.599 -0.484 3.126; H -0.127 -0.502 3.546; H -3.110 -1.371 1.280; H -2.491 -2.627 2.378; H -2.211 -0.907 2.737; H -2.877 -1.923 -0.913; H -2.116 -3.520 -1.112; H -1.693 -2.187 -2.210; C -0.730 0.884 -1.473; O -1.193 1.399 -2.387; C 0.656 1.592 0.723; O 1.067 2.554 1.191", "run_times": ["ωB97X-D3(BJ) relaxations of a neutral species, with its vibrations, and its single points in four functionals and with spin–orbit coupling, and its ions at that structure, its Hartree–Fock orbitals and its dipole in small fields, in PySCF (30 atoms): 3,103 s on 16 vCPUs (AMD EPYC).", "ωB97X-D3(BJ) single points of a neutral and its cation, with the neutral's Hartree–Fock orbitals and G0W0 levels, in PySCF (30 atoms): 509 s on 32 vCPUs (AMD EPYC)."]}